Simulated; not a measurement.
{"material": "amorphous SiO₂/largely crystalline HfO₂ with an oxide layer of 50% P and 50% Y", "family": "dipole layers between amorphous silica and largely crystalline hafnia", "design": {"dopant": "P", "codopant": "Y", "share": 50}, "added_cations_1e14_per_cm2": {"P": 3.63, "Y": 3.63}, "method": "Learned potentials made this structure. NEP89 quenched the two films, and PET-MAD relaxed them, and then, with every mass set to 25 u, melted the middle of the stack at 5000 K, held it at 3200 K for 4.5 ps, cooled it to 1400 K in 9 ps and then to 100 K, and relaxed it. r²SCAN at 500 eV (PAW, Γ point, dipole correction) then relaxed it for up to 12 steps, towards 0.12 eV/Å. Atoms tagged 0 stayed where the potentials put them, and those tagged 2 moved as one body. A threshold shift is the vacuum step of a blank, which is the same stack with a layer of HfO₂, less this stack's. In trials with P alone, no chain of bonds joined the silica to the hafnia in 3 of 16 cells. The shift of such a cell is that of two separate faces with the oxide between them, and not of a bonded gate stack.", "check_against_measurements": "This method missed its check: for six elements, differences between mean shifts were 0.32 V off, where 0.25 was allowed and predicting no change gives 0.44. That supports a large change's direction, and not its size. The other quantities are unchecked. No measured shift was compared for P. Measured with Y alone, in other stacks: −0.14 V for 0.1 nm of its oxide, and −0.22 V for 0.7 nm (Zheng et al., IEEE Transactions on Electron Devices, 2022).", "limits": "There is no silicon channel, gate metal or fixed charge, and the layer was put at the interface by hand. The potentials have no explicit long-range electrostatics. PET-MAD's energies favour large dipoles more than r²SCAN's do, so it probably exaggerates differences between layers. The slab's free faces can set its gap.", "note": "This is one small glass. Its step scatters by about 0.8 V from glass to glass, so only the mean of many is a prediction. A state's shares are as the DFT code divides it among the atoms, and another division would give other shares.", "caution": "Some of these results are doubtful; see the notes after them.", "zero_of_the_shifts": "The blank only adds HfO₂ to HfO₂, which should shift nothing, yet its vacuum step lies 0.26 ± 0.05 V from that of the stack with no layer, for an unknown cause. So the zero of these shifts is unsure by about that much, and those from the blank were mostly more negative than the measured ones.", "threshold_shift_of_all_cells_V": {"mean": -0.352, "standard_error": 0.103, "cells": 126, "mean_from_the_stack_with_no_layer": -0.091}, "r2SCAN": {"vacuum_step_hafnia_less_silica_eV": -0.991, "slab_gap_eV": 4.369, "highest_filled_state_shares": {"Si": 0.0, "O": 0.95, "Hf": 0.05, "P": 0.0, "Y": 0.0}, "lowest_empty_state_shares": {"Si": 0.0, "O": 0.42, "Hf": 0.56, "P": 0.0, "Y": 0.01}, "threshold_shift_V": -1.151, "largest_force_left_eV_per_angstrom": 0.253, "dopants": {"P": {"effective_coordination_number": 3.89, "oxygen_bond_angstrom": 1.544, "share_of_its_oxygens_on_Si": 0.0, "share_of_its_oxygens_on_Hf": 0.6}, "Y": {"effective_coordination_number": 5.34, "oxygen_bond_angstrom": 2.285, "share_of_its_oxygens_on_Si": 0.5, "share_of_its_oxygens_on_Hf": 0.39}}, "Si_O_Si_bridges": 44, "oxygens_on_one_Si": 8, "O_O_bonds": 0}, "structure_from_the_learned_potentials": {"cell_angstrom": [10.5, 10.5, 30.0], "elements": "Si Si O O O Si O Si Si O O Si O O Si O O O O O O Si O O Si Si Si Si O O O Si O O O O Si O Si O O O O O Si O O O Si O O Si O Si O O Si O O O Si O Si O O O O O Si O Si O Hf O Hf O O O O O O O O O Hf Hf Hf Hf O O O O O O O Hf Hf Hf O O O O O Hf Hf O O O O Hf O Hf O O O Hf O Hf Hf O Hf O O Hf O O O O Hf Hf Hf O Hf O O O O O Hf O Hf O O O O O P Y P O O Y O O Y O O O O Y P O O P O O O O", "tags": "110100111011100001001011010000100110001000000011011111000101111100111011111111111121212121222112112221222221222212122122121212212121112121111222111111111111111111111111", "positions_angstrom": [[9.966, 5.396, 12.748], [5.79, 7.539, 9.867], [6.332, 1.3, 5.462], [2.19, 5.371, 10.15], [5.314, 8.679, 8.669], [4.929, 1.329, 6.316], [6.229, 4.577, 11.168], [7.765, 4.025, 10.846], [1.586, 0.454, 11.938], [9.841, 3.925, 7.189], [7.114, 5.936, 14.042], [9.25, 3.789, 15.372], [2.005, 0.621, 15.097], [1.359, 10.039, 5.709], [8.41, 9.022, 7.656], [3.289, 8.158, 5.889], [5.456, 6.79, 6.685], [8.831, 5.047, 11.632], [3.045, 9.826, 7.902], [9.927, 9.384, 7.227], [4.471, 6.634, 10.239], [8.284, 3.799, 7.651], [9.646, 0.696, 9.922], [10.128, 2.485, 15.674], [10.483, 0.13, 6.354], [0.612, 8.115, 12.005], [7.74, 1.018, 6.236], [6.879, 6.454, 7.38], [4.402, 2.863, 6.396], [0.426, 1.409, 7.224], [1.709, 0.563, 10.288], [3.821, 6.833, 6.668], [3.861, 0.31, 5.625], [5.526, 3.734, 13.57], [9.751, 4.802, 14.211], [8.003, 7.577, 7.051], [0.567, 2.962, 7.615], [3.082, 6.84, 8.146], [0.432, 1.633, 10.216], [7.867, 2.301, 7.223], [8.279, 9.181, 9.248], [9.19, 0.723, 5.483], [6.716, 6.516, 8.999], [3.444, 5.372, 6.042], [4.472, 10.071, 8.675], [1.948, 3.514, 7.041], [7.794, 3.292, 14.679], [4.471, 0.122, 10.245], [2.856, 9.693, 6.271], [9.957, 7.118, 12.763], [7.891, 2.58, 11.521], [3.467, 5.812, 9.285], [6.463, 7.95, 11.264], [6.567, 4.486, 14.588], [8.104, 3.951, 9.242], [0.556, 2.949, 9.233], [3.469, 4.04, 6.991], [3.111, 0.65, 12.491], [7.447, 10.14, 7.018], [7.606, 10.076, 14.669], [4.978, 4.016, 12.058], [4.506, 2.602, 11.382], [2.249, 5.61, 11.74], [1.963, 7.217, 11.981], [3.98, 4.497, 8.496], [5.157, 0.792, 7.849], [0.943, 4.887, 12.343], [8.461, 9.863, 11.928], [4.5, 0.994, 11.606], [7.414, 4.981, 6.955], [9.173, 9.721, 10.467], [10.364, 8.581, 10.64], [7.705, 1.475, 20.47], [4.138, 8.318, 14.965], [7.628, 6.534, 20.408], [6.046, 2.678, 20.855], [1.965, 0.073, 20.369], [9.303, 2.805, 20.749], [4.07, 7.917, 19.21], [10.479, 0.348, 18.31], [5.9, 5.394, 20.753], [1.513, 5.878, 18.343], [2.355, 9.649, 24.529], [4.169, 4.965, 19.034], [2.353, 2.965, 23.004], [2.382, 3.959, 19.117], [5.852, 8.214, 23.01], [0.629, 6.759, 20.346], [4.103, 6.811, 22.524], [6.017, 7.972, 20.785], [9.354, 9.645, 24.534], [7.603, 9.333, 22.717], [2.352, 1.589, 24.476], [7.638, 7.746, 18.72], [0.486, 3.043, 18.708], [4.105, 0.3, 24.101], [2.41, 9.173, 19.161], [0.686, 0.988, 16.449], [2.354, 6.839, 24.479], [0.603, 9.332, 22.714], [0.606, 6.812, 22.523], [7.18, 10.271, 19.571], [0.603, 4.082, 22.711], [5.853, 2.966, 23.004], [7.604, 0.298, 24.102], [2.351, 4.398, 24.53], [7.602, 6.813, 22.523], [2.222, 5.403, 20.628], [4.102, 1.562, 22.52], [7.604, 5.549, 24.103], [0.606, 1.561, 22.518], [9.354, 2.965, 23.004], [9.518, 5.482, 20.035], [5.855, 4.394, 24.533], [9.426, 0.237, 20.618], [4.103, 5.549, 24.105], [7.605, 1.561, 22.519], [5.857, 3.873, 19.296], [0.604, 5.548, 24.102], [9.354, 6.836, 24.477], [0.619, 1.478, 20.275], [4.104, 4.083, 22.716], [2.306, 7.933, 20.864], [9.354, 8.215, 23.008], [6.108, 4.783, 16.092], [4.107, 9.335, 22.712], [9.354, 1.585, 24.472], [7.587, 2.634, 18.757], [2.355, 8.215, 23.007], [5.878, 8.882, 18.964], [0.604, 0.3, 24.1], [4.42, 10.46, 18.763], [4.045, 6.4, 20.509], [0.511, 1.729, 11.924], [5.853, 9.643, 24.538], [9.965, 10.052, 15.575], [9.354, 4.396, 24.531], [2.147, 2.787, 20.739], [9.22, 9.415, 19.128], [3.455, 6.44, 16.657], [9.165, 3.913, 18.803], [5.855, 1.583, 24.471], [7.604, 4.083, 22.714], [5.851, 6.834, 24.479], [0.531, 8.313, 18.973], [1.058, 9.57, 12.627], [3.965, 7.903, 16.426], [7.379, 6.378, 16.756], [8.548, 9.476, 15.763], [5.431, 7.929, 17.037], [8.118, 9.738, 17.204], [7.607, 7.876, 13.072], [2.405, 4.197, 16.93], [9.286, 7.934, 20.822], [3.908, 0.023, 14.661], [8.453, 7.955, 15.441], [2.44, 1.082, 17.778], [9.01, 4.606, 16.77], [7.353, 5.19, 18.738], [7.696, 1.188, 13.05], [3.983, 1.16, 17.846], [3.661, 4.981, 12.26], [4.306, 2.51, 18.523], [1.984, 5.664, 16.833], [4.655, 0.993, 16.489], [5.569, 0.592, 12.768], [1.074, 6.177, 15.803], [2.978, 8.88, 17.065]]}, "structure_after_r2SCAN": {"cell_angstrom": [10.5, 10.5, 30.0], "elements": "Si Si O O O Si O Si Si O O Si O O Si O O O O O O Si O O Si Si Si Si O O O Si O O O O Si O Si O O O O O Si O O O Si O O Si O Si O O Si O O O Si O Si O O O O O Si O Si O Hf O Hf O O O O O O O O O Hf Hf Hf Hf O O O O O O O Hf Hf Hf O O O O O Hf Hf O O O O Hf O Hf O O O Hf O Hf Hf O Hf O O Hf O O O O Hf Hf Hf O Hf O O O O O Hf O Hf O O O O O P Y P O O Y O O Y O O O O Y P O O P O O O O", "tags": "110100111011100001001011010000100110001000000011011111000101111100111011111111111121212121222112112221222221222212122122121212212121112121111222111111111111111111111111", "positions_angstrom": [[9.923, 5.626, 12.475], [5.755, 7.538, 9.827], [6.332, 1.3, 5.462], [2.185, 5.358, 10.118], [5.314, 8.679, 8.669], [4.929, 1.329, 6.316], [6.217, 4.665, 11.208], [7.745, 4.146, 10.818], [1.625, 0.54, 11.957], [9.841, 3.925, 7.189], [6.944, 5.966, 14.231], [9.304, 3.937, 14.964], [1.991, 0.633, 14.602], [1.359, 10.039, 5.709], [8.41, 9.022, 7.656], [3.289, 8.158, 5.889], [5.456, 6.79, 6.685], [8.768, 5.308, 11.389], [3.045, 9.826, 7.902], [9.927, 9.384, 7.227], [4.468, 6.616, 10.224], [8.284, 3.799, 7.651], [9.604, 0.761, 9.921], [10.33, 2.735, 15.006], [10.483, 0.13, 6.354], [0.665, 8.216, 11.881], [7.74, 1.018, 6.236], [6.879, 6.454, 7.38], [4.402, 2.863, 6.396], [0.426, 1.409, 7.224], [1.701, 0.611, 10.286], [3.821, 6.833, 6.668], [3.861, 0.31, 5.625], [5.438, 3.785, 13.599], [9.512, 5.106, 13.904], [8.003, 7.577, 7.051], [0.567, 2.962, 7.615], [3.082, 6.84, 8.146], [0.423, 1.652, 10.219], [7.867, 2.301, 7.223], [8.279, 9.181, 9.248], [9.19, 0.723, 5.483], [6.716, 6.516, 8.999], [3.444, 5.372, 6.042], [4.472, 10.071, 8.675], [1.948, 3.514, 7.041], [7.8, 3.335, 14.541], [4.488, 0.166, 10.195], [2.856, 9.693, 6.271], [9.965, 7.287, 12.567], [7.973, 2.757, 11.578], [3.459, 5.804, 9.276], [6.363, 8.037, 11.208], [6.498, 4.428, 14.65], [8.104, 3.951, 9.242], [0.556, 2.949, 9.233], [3.469, 4.04, 6.991], [3.192, 0.753, 12.356], [7.447, 10.14, 7.018], [7.282, 10.024, 14.429], [4.952, 4.088, 12.067], [4.532, 2.709, 11.291], [2.222, 5.654, 11.702], [1.987, 7.273, 11.859], [3.98, 4.497, 8.496], [5.157, 0.792, 7.849], [0.856, 4.956, 12.188], [8.477, 9.853, 11.884], [4.574, 1.106, 11.494], [7.414, 4.981, 6.955], [9.197, 9.754, 10.428], [10.476, 8.725, 10.504], [7.896, 1.686, 19.813], [4.816, 8.288, 14.227], [7.872, 6.692, 19.818], [6.281, 2.914, 20.124], [2.214, 0.232, 19.694], [9.562, 3.007, 20.13], [4.289, 8.131, 18.473], [10.698, 0.414, 17.66], [6.101, 5.62, 20.032], [1.788, 6.015, 17.469], [2.59, 9.883, 23.862], [4.379, 5.173, 18.365], [2.588, 3.199, 22.336], [2.63, 4.159, 18.409], [6.087, 8.448, 22.342], [0.889, 6.993, 19.732], [4.338, 7.044, 21.856], [6.196, 8.148, 20.131], [9.589, 9.879, 23.866], [7.837, 9.566, 22.049], [2.587, 1.822, 23.809], [7.914, 7.891, 18.152], [0.749, 3.084, 17.97], [4.34, 0.533, 23.434], [2.635, 9.395, 18.414], [0.778, 1.263, 15.926], [2.588, 7.073, 23.811], [0.838, 9.566, 22.046], [0.841, 7.045, 21.855], [7.379, 10.399, 19.146], [0.838, 4.316, 22.043], [6.088, 3.199, 22.336], [7.839, 0.532, 23.435], [2.586, 4.631, 23.863], [7.836, 7.046, 21.856], [2.43, 5.64, 19.874], [4.337, 1.795, 21.852], [7.838, 5.782, 23.435], [0.84, 1.794, 21.85], [9.588, 3.198, 22.336], [9.837, 5.692, 19.47], [6.089, 4.627, 23.865], [9.671, 0.465, 19.988], [4.338, 5.783, 23.437], [7.839, 1.794, 21.852], [6.087, 4.094, 18.493], [0.839, 5.782, 23.434], [9.589, 7.069, 23.809], [0.891, 1.652, 19.662], [4.338, 4.317, 22.048], [2.572, 8.171, 20.185], [9.588, 8.448, 22.34], [6.22, 4.581, 16.232], [4.341, 9.569, 22.045], [9.588, 1.818, 23.805], [7.905, 2.764, 18.087], [2.589, 8.449, 22.339], [6.153, 9.065, 18.331], [0.839, 0.533, 23.432], [4.732, 10.652, 18.106], [4.284, 6.638, 19.824], [0.506, 1.778, 11.922], [6.088, 9.877, 23.87], [9.675, 10.586, 14.951], [9.589, 4.629, 23.863], [2.352, 3.024, 20.069], [9.439, 9.58, 18.596], [3.825, 6.501, 15.884], [9.456, 4.059, 18.313], [6.089, 1.817, 23.803], [7.839, 4.317, 22.046], [6.085, 7.068, 23.811], [0.786, 8.474, 18.294], [1.135, 9.616, 12.57], [4.455, 7.9, 15.673], [7.686, 6.464, 16.342], [8.486, 9.7, 15.373], [5.825, 7.916, 16.447], [8.133, 9.983, 16.828], [7.283, 8.058, 13.059], [2.73, 4.247, 16.2], [9.539, 8.165, 20.196], [4.006, 0.001, 14.342], [8.676, 8.18, 15.138], [2.677, 1.037, 17.158], [9.266, 4.755, 16.354], [7.72, 5.319, 18.271], [7.847, 1.235, 12.978], [4.199, 1.335, 17.24], [3.618, 5.022, 12.258], [4.395, 2.688, 17.938], [2.321, 5.714, 16.019], [4.868, 1.287, 15.877], [5.675, 0.699, 12.606], [1.527, 6.179, 14.881], [3.49, 9.004, 16.162]]}, "notes_on_the_results": {"known_limit": "The melt's height was fixed by an assumed volume for each oxide, mostly near its crystal's, so the added thickness largely repeats that input, and says little about which volumes suit a glass. Also, the blank's own HfO₂ opens about two Si–O–Si bridges a cell, and leaves about four more oxygens on one Si, so a gain in bridges against the blank needn't mean that a layer makes any. "}, "run_times": ["melt and quench of 2 cells with the learned potential PET-MAD, 64 runs (168 atoms): 2,067 to 4,628 s each on 4 vCPUs (AMD EPYC, Intel Xeon).", "r²SCAN relaxation, 128 runs (168 atoms): 126 to 1,154 s each on 16 vCPUs (AMD EPYC, Intel Xeon).", "HSE06 single point, 4 runs (168 atoms): 426 to 1,003 s each on 16 vCPUs (AMD EPYC, Intel Xeon)."]}